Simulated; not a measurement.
{"formula": "La2MgIr3As4", "space_group": "P-4m2", "property": "relaxed structure and formation energy", "method": {"name": "r²SCAN", "program": "dft", "known_error": "On compounds other than oxides and halides in our tests, it missed measured formation enthalpies by 0.06 eV per atom and volumes by 1.6% on average. Its competing phases and elements may have used any of our builds. Put on one zero, their energies agreed within 0.13 meV per atom in nine of ten, but about one magnetic run in fifty ended in another state."}, "notes": ["A learned potential took the relaxation's first steps, and DFT finished it. No distortion of lower symmetry was looked for, except any that an order of spins or orbitals brings, so the crystal may be unstable against one.", "The values with spin–orbit coupling rest on a further run, with no atom moved. All the others leave it out.", "The hull is built from a list of measured and predicted phases of these elements, in the same method. Most of those were relaxed by a learned potential and then loosely by DFT, which in a few left the potential's cell as it was.", "In our tests the cohesive energies of 22 transition metals missed by 0.4 eV per atom on average, and a compound carries its elements' errors in proportion.", "The states at the Fermi level are averaged over about 0.1 eV.", "A label such as Ir1 counts that element's sites, in the structure's order.", "Our list of phases has no other structure of this formula, so none was compared."], "values": {"formation_energy_eV_per_atom": -0.927, "energy_above_hull_meV_per_atom": 76, "cohesive_energy_eV_per_atom": 5.17, "band_gap_eV": 0.0, "states_at_fermi_level_per_eV_per_atom": 0.34, "unenhanced_sommerfeld_coefficient_mJ_per_K2_per_mol_of_atoms": 0.8, "density_g_per_cm3": 10.07, "volume_Å3_per_atom": 19.43, "magnetic_order": "none", "formation_energy_with_spin_orbit_eV_per_atom": -0.919, "band_gap_with_spin_orbit_eV": 0.0, "states_at_fermi_level_with_spin_orbit_per_eV_per_atom": 0.35, "dimensions_of_bonding": 3, "is_polar": false, "nearest_neighbours_Å": {"Ir–As": 2.46, "Mg–As": 2.63, "La–As": 3.27}, "neighbours": {"La": "8 As (4 at 3.27 and 4 at 3.31 Å), 7 Ir (4 at 3.34, 2 at 3.45 and 1 at 3.57 Å) and 2 Mg at 3.45 Å [1 more As at 4.14 Å]", "Mg": "4 As at 2.63 Å, 4 Ir at 3.08 Å and 4 La at 3.45 Å [MgAs₄ tetrahedron]", "Ir1": "4 As at 2.63 Å, 4 Mg at 3.08 Å and 4 La at 3.45 Å [IrAs₄ tetrahedron]", "Ir2": "5 As (4 at 2.46 and 1 at 2.50 Å) and 5 La (4 at 3.34 and 1 at 3.57 Å) [distorted IrAs₅ square pyramid]", "As1 and As2": "4 Ir at 2.46 Å and 4 La at 3.27 Å", "As3": "3 Ir (1 at 2.50 and 2 at 2.63 Å), 2 Mg at 2.63 Å and 4 La at 3.31 Å"}, "shortest_distances_of_other_pairs_Å": {"Ir–Ir": 3.83}, "lowest_mixture_of_other_formulas": [{"formula": "LaAs", "space_group": "Fm-3m", "share_of_atoms": 0.4, "formation_energy_eV_per_atom": -1.838, "structure_is_from": "the Materials Project"}, {"formula": "MgIr3", "space_group": "Imm2", "share_of_atoms": 0.28, "formation_energy_eV_per_atom": -0.28, "structure_is_by_analogy": true}, {"formula": "IrAs2", "space_group": "P2_1/c", "share_of_atoms": 0.27, "formation_energy_eV_per_atom": -0.555, "structure_is_from": "the Materials Project"}, {"formula": "Mg3As2", "space_group": "Ia-3", "share_of_atoms": 0.05, "formation_energy_eV_per_atom": -0.794, "structure_is_from": "the Materials Project"}], "energy_above_that_mixture_meV_per_atom": 76}, "structure": {"cell": {"a": 4.362, "c": 10.215}, "sites": [["La", "2g", 0, 0.5, 0.2619], ["Mg", "1a", 0, 0, 0], ["Ir", "1b", 0.5, 0.5, 0], ["Ir", "2g", 0, 0.5, 0.6114], ["As", "1c", 0.5, 0.5, 0.5], ["As", "1d", 0, 0, 0.5], ["As", "2g", 0, 0.5, 0.8562]], "relaxed_in": "r²SCAN", "before_relaxation": {"source": "a calculated one from the Alexandria database", "space_group": "P-4m2", "cell": {"a": 4.361, "c": 10.401}, "sites": [["La", "2g", 0, 0.5, 0.2619], ["Mg", "1a", 0, 0, 0], ["Ir", "1b", 0.5, 0.5, 0], ["Ir", "2g", 0, 0.5, 0.6152], ["As", "1c", 0.5, 0.5, 0.5], ["As", "1d", 0, 0, 0.5], ["As", "2g", 0, 0.5, 0.8553]]}}, "notes_on_the_results": {"notes": ["Through its 8 As, La shares faces with 4 La and 5 Ir, edges with 4 La, 2 Mg and 2 Ir, and corners with 4 La, 4 Mg and 8 Ir. Through its 4 As, Mg shares edges with 4 La and 4 Ir, and corners with 8 La, 4 Mg (Mg–As–Mg 112°) and 4 Ir. Through its 4 As, Ir1 shares edges with 4 La and 4 Mg, and corners with 8 La and 8 Ir (Ir–As–Ir 112 to 124°). Through its 5 As, Ir2 shares faces with 5 La, edges with 4 Ir, and corners with 4 La, 2 Mg and 6 Ir (Ir–As–Ir 124 to 125°).", "The formation energy is relative to double hcp La, hcp Mg, fcc Ir and black As (not its usual form).", "No lower state came from starting with parallel or opposed spins."]}, "run_times": {"relaxation_and_ground_state": ["The learned potential PET-MAD, first guess at the structure, which DFT may not use (10 atoms): 12 s on 4 vCPUs (AMD EPYC).", "r²SCAN single point, 9 runs (10 atoms): from 14 s (192 k-points, light settings) to 29 s (432 k-points) on 4 vCPUs (AMD EPYC), summing to 3.0 min.", "r²SCAN single point, 3 runs (20 atoms, spin-polarised, light settings): from 19 s (98 k-points) to 28 s (128 k-points) on 16 vCPUs (AMD EPYC), summing to 73 s.", "r²SCAN relaxation (10 atoms, 196 k-points, 5 steps): 28 s on 4 vCPUs (AMD EPYC).", "r²SCAN single point with band energies (10 atoms, 256 k-points, bands at 115 k-points): 12 s on 16 vCPUs (AMD EPYC).", "r²SCAN single point with density of states (10 atoms, 147 k-points, 1,176-point k-mesh for the density of states): 12 s on 16 vCPUs (AMD EPYC).", "r²SCAN+SOC single point with density of states (10 atoms, 147 k-points, 1,176-point k-mesh for the density of states): 31 s on 16 vCPUs (AMD EPYC).", "Together these used 49 vCPU-minutes."]}}